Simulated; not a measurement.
{"formula": "C17H17NO4Zn", "space_group": "C2", "property": "point defect", "of": {"defect": "F on O's site", "site": ["O", "4c", 0.2103, 0.6599, 0.8086]}, "method": {"name": "r²SCAN+rVV10 supercell at one k-point, searched from several starting structures in PBEsol, corrected for its size, and set against HSE06's band edges", "program": "VASP 6.6.1, with our DFT code for the band edges and the permittivity, and pydefect 0.10.1 for the correction"}, "notes": ["Charges from +1 to −1 were calculated, in a supercell of 160 atoms whose images lie 9.7 Å apart. There, at one mean-value k-point, away from Γ, VASP relaxed twelve defect structures with PBEsol, and then, with r²SCAN+rVV10, the best at each charge that the defect held. A relaxation stops, often at its first step in the second functional, once it is predicted to gain under 4 meV more in the first or 8 meV in the second, and that gain is counted. One that runs out of steps may have up to 50 meV left. The size correction (after Kumagai and Oba) uses a static permittivity of 3.2 to 3.5 by axis. Of three sites it is on the one that is lowest at a charge of +1, by 0.05 and 0.07 eV in PBEsol. Its other charges were started only there, and on another site its levels may differ. Of the four sites that O has, only three were calculated.", "Only the nearest neighbours are listed, so longer bonds may be left out.", "The remaining notes are on the crystal's structure and ground state.", "The gap in r²SCAN+rVV10 is typically 20 to 30% too narrow, by our tests."], "caution": "Some of these results are doubtful; see the notes after them.", "structure": {"cell": {"a": 32.761, "b": 6.404, "c": 7.316, "beta": 90.54}, "sites": [["N", "4c", 0.1713, -0.0063, 0.1531], ["H", "4c", -0.0089, 0.7253, 0.2815], ["H", "4c", 0.0201, 0.0431, 0.1388], ["H", "4c", 0.0181, 0.3895, 0.7997], ["H", "4c", 0.0361, 0.064, 0.634], ["H", "4c", 0.038, 0.46, 0.4181], ["H", "4c", 0.072, 0.5922, 0.9595], ["H", "4c", 0.0937, 0.0997, 0.1354], ["H", "4c", 0.1065, 0.9314, 0.6452], ["H", "4c", 0.1123, 0.515, 0.4131], ["H", "4c", 0.1435, 0.4611, 0.9633], ["H", "4c", 0.1456, 0.813, 0.9369], ["H", "4c", 0.1568, 0.1338, 0.1605], ["H", "4c", 0.1623, 0.9002, 0.422], ["H", "4c", 0.17, 0.6964, 0.2669], ["H", "4c", 0.1818, 0.0299, 0.695], ["H", "4c", 0.1941, 0.2114, 0.8677], ["H", "4c", 0.2026, 0.5557, 0.514], ["Zn", "4c", 0.2328, 0.0557, 0.2352], ["C", "4c", 0.0239, 0.7485, 0.279], ["C", "4c", 0.0401, 0.927, 0.1997], ["C", "4c", 0.0494, 0.3346, 0.7994], ["C", "4c", 0.0501, 0.6005, 0.3557], ["C", "4c", 0.0593, 0.1509, 0.7083], ["C", "4c", 0.0821, 0.9585, 0.198], ["C", "4c", 0.0796, 0.4479, 0.8897], ["C", "4c", 0.0921, 0.6313, 0.3529], ["C", "4c", 0.0992, 0.0775, 0.7128], ["C", "4c", 0.1085, 0.8112, 0.2742], ["C", "4c", 0.1196, 0.3744, 0.8926], ["C", "4c", 0.1297, 0.187, 0.8067], ["C", "4c", 0.1541, 0.8453, 0.2847], ["C", "4c", 0.1716, 0.0945, 0.8252], ["C", "4c", 0.1718, 0.9145, 0.9654], ["C", "4c", 0.2106, 0.7873, 0.9394], ["C", "4c", 0.2212, 0.4267, 0.4618], ["O", "4c", 0.207, 0.3258, 0.3283], ["O", "4c", 0.2103, 0.6599, 0.8086], ["O", "4c", 0.2409, 0.8207, 0.0415], ["O", "4c", 0.2451, 0.8898, 0.4597]], "relaxed_in": "r²SCAN+rVV10", "starting_structure": "a measured one from the Crystallography Open Database"}, "values": {"stable_charges": null, "transition_levels": null, "formation_energy_with_fermi_level_at_valence_band_top_eV": null, "formation_energy_with_fermi_level_in_mid_gap_eV": null}, "ground_state": {"method": "r²SCAN+rVV10", "program": "our DFT code", "energy_above_hull_meV_per_atom": 150, "magnetic_order": "none"}, "notes_on_the_results": {"notes": ["The band edges are HSE06's, by our DFT code, 5.1 eV apart. Aligned by the mean electrostatic potential, HSE06's valence-band top lies 0.84 eV below r²SCAN+rVV10's, and its conduction-band bottom 0.41 eV above r²SCAN+rVV10's, whose gap is 3.90 eV with the supercell's settings. Unless it is said below, a deep level stays put while those edges move, so its depth changes by that edge's shift.", "The defect's levels aren't settled, since at a charge of −1 the whole cell rearranged. Started from the same rearrangement, the perfect supercell gains nothing that matters in PBEsol, so the rearrangement is the defect's own, and reaches too far for this cell.", "The study goes on without counting those runs of the defect, so none of the numbers below is settled. As the Fermi level rises through the gap, the defect's charge goes from +1 to 0, then −1. (+1/0) lies 3.05 eV above the valence-band top and 2.09 eV below the conduction-band bottom. (0/−1) lies 4.90 eV above the valence-band top and 0.25 eV below the conduction-band bottom. A missing state could only deepen the donor level.", "At a charge of +1, it has 1 C at 1.37 Å, where O had 1 C at 1.26 Å, and lies 0.3 Å off the site. At a charge of 0, with one unpaired electron and 79% of the atoms' spin on one C and one O, it has 1 C at 1.43 Å, where O had 1 C at 1.26 Å, and lies 0.7 Å off the site. At a charge of −1, it has 1 C at 1.56 Å, where O had 1 C at 1.26 Å, and lies 0.6 Å off the site, and one C atom has moved 0.8 Å off its site.", "Formation energy, not settled: 2.50 eV with the Fermi level in mid-gap (−0.07 eV at the valence-band top and 2.74 eV at the conduction-band bottom), with chemical potentials, counted from the elements at 0 K, of −3.89 eV for F and −2.56 eV for O, in equilibrium with elemental C, solid CH₄ from the Materials Project, solid H₂O from the Materials Project, solid NH₃·H₂O and solid NH₄F from the Materials Project. By these energies the crystal can't form from H₂, N₂ and O₂ at 1000 K and 1 bar (−0.71 eV for H, −1.03 eV for N and −1.10 eV for O), so, of the growths that its competing phases allow, the one that needs the least of those gases is taken, whether or not it is the best. Where the energy is below zero, the defect would form until it had moved the Fermi level. These energies put the crystal 150 meV per atom above its competing phases of other formulas, so it is taken as level with them, which narrows the chemical potentials' range or fixes them.", "At a charge of 0 the defect can capture a hole from the valence-band top, which frees 3.05 eV. Its luminescence isn't settled, since its levels aren't, so these numbers are only for information. The atoms then move, by 7.3 amu^½ Å in mass-weighted distance, and give 1.71 eV to phonons, so the emission peaks at 1.34 eV. Of that relaxation, 0.13 eV is the correction for the cell's size, mostly for the ions' polarisation beyond it. The motion and its forces are only those within the cell. By the forces that set off that motion, the phonons' mean energy is 91 meV, and so the Huang–Rhys factor is 19. That makes the band 0.93 eV wide at half its height in the cold, and 0.96 eV at 300 K. The two states' parabolas cross 0.26 eV up, which is the classical barrier to capture without light. Any error in HSE06's gap passes into these energies.", "At a charge of −1 at least one starting structure didn't settle, or rearranged the whole cell, and is left out.", "These further numbers aren't settled. Another state at a charge of −1 isn't counted, since the whole cell rearranged. If it is counted, then by r²SCAN+rVV10's own states, at +1, 0 and −1, (0/−1) lies 1.60 eV below the conduction-band bottom.", "The remaining notes are on the crystal's structure and ground state.", "Its volume ends 6% smaller than in the measured structure from which it began. The calculation leaves out thermal and zero-point expansion."], "on_the_method": {"known_error": "Twenty donors' levels were 0.15 eV from measured ones on average, but the seven deeper than 0.1 eV were 0.4 off and the worst 1.4; formation energies were 0.5 eV off for Schottky and Frenkel pairs, nearly all in halides, and a like calculation of neutral oxygen vacancies was 0.8 eV off."}}, "run_times": {"this_property": ["Our DFT code, r²SCAN single point, 2 runs (80 atoms): 13 s (20 k-points) and 25 s (60 k-points) on 16 vCPUs (AMD EPYC).", "Our DFT code, r²SCAN single point with band energies, 3 runs (80 atoms): from 18 s (20 k-points, bands at 10 k-points) to 29 s (20 k-points, bands at 37 k-points) on 16 vCPUs, summing to 71 s.", "Our DFT code, HSE06 single point with band energies (80 atoms, 9 k-points, bands at 2 k-points): 5.7 min on 16 vCPUs (Intel Xeon).", "Our DFT code, r²SCAN DFPT Γ-point phonons, permittivity and Born charges with their ground state (80 atoms, 20 k-points, further k-points of its own for the field's response): 20 min on 16 vCPUs (Intel Xeon).", "pydefect, finite-size charge corrections, 14 runs: 2 to 4 s each on 4 vCPUs (AMD EPYC), summing to 37 s.", "Its runs, timed or not, include those on the perfect crystal, and any on an element, but not those behind its hull of competing phases."]}}